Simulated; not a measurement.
{"formula": "SrMg3SiN4", "space_group": "I4_1/a", "property": "pair of antisites", "of": {"defect": "Mg and Si on each other's sites", "charge": 0}, "method": {"name": "r²SCAN supercell, relaxed in a fixed cell", "program": "dft", "known_error": "It wasn't checked against measurement; in our tests larger cells changed it by up to 0.52 eV, and may change it by more where the two atoms aren't neighbours or leave their sites."}, "notes": ["Two nearby atoms of unlike elements, from among Mg, Si and Sr, were exchanged in a supercell of 72 atoms that repeats every 10.6 Å, and all atoms were relaxed in the fixed cell.", "Only the neutral defect was calculated, though in a crystal with a gap a charged one may cost less.", "An element's sites are numbered in the order in which the structure lists them.", "The remaining notes are on the crystal's structure and ground state.", "The gap in r²SCAN is typically 20 to 30% too narrow, by our tests."], "values": {"energy_to_exchange_two_nearby_atoms_eV": 1.21}, "structure": {"origin_choice": 2, "cell": {"a": 11.519, "c": 13.543}, "sites": [["Sr", "16f", 0.2393, 0.0113, 0.3248], ["Mg", "16f", 0.0032, 0.3898, 0.8204], ["Mg", "16f", 0.0213, 0.4104, 0.5604], ["Mg", "16f", 0.0264, 0.4044, 0.0621], ["Si", "16f", 0.0358, 0.427, 0.3064], ["N", "16f", 0.0436, 0.096, 0.4171], ["N", "16f", 0.0531, 0.0767, 0.2001], ["N", "16f", 0.0804, 0.0749, 0.6856], ["N", "16f", 0.0934, 0.086, 0.9485]], "relaxed_in": "r²SCAN", "starting_structure": "a measured one from the Crystallography Open Database"}, "ground_state": {"method": "r²SCAN", "program": "dft", "energy_above_hull_meV_per_atom": 0, "magnetic_order": "none"}, "notes_on_the_results": {"notes": ["The cheapest pair is Mg2–Si (2.68 Å), whose exchange takes 1.21 eV.", "The mean distance to the atoms that were nearest to each site goes from 2.08 to 1.78 Å with Si on Mg2's site (4 N) and from 1.77 to 2.09 Å with Mg on Si's site (4 N, which end at 2.02 to 2.18 Å). The distances that shorten by 0.4 Å or more, to under 3.6 Å, are 1 N–Si from 2.18 to 1.77 Å, 1 N–Sr from 3.44 to 2.78 Å, 1 Mg–N from 3.58 to 2.94 Å, 1 N–N from 3.54 to 2.86 Å, 1 N–N from 3.31 to 2.87 Å, 1 N–N from 3.42 to 2.90 Å and 1 more, which may include new bonds. In all, 2 N move by 0.6 to 0.7 Å.", "The crystal's gap in r²SCAN is 3.16 eV, and the swap leaves no level deep in it, and no free electrons or holes.", "A learned potential (PET-OMat) gave DFT its first guesses, and found no other low minimum by pushing the atoms around this pair, leaving aside any in which it goes back. Also relaxed: Mg1–Si (2.76 Å), 0.06 eV higher; Mg3–Si (3.32 Å), 0.66 eV higher; Mg3–Si (3.22 Å), 0.77 eV higher; Mg3–Si (3.15 Å), 0.82 eV higher; Mg1–Si (2.92 Å), 0.91 eV higher. Further pairs were relaxed only with that potential, which puts Mg3–Sr (3.25 Å), Mg3–Sr (3.29 Å), Mg3–Sr (3.22 Å) and 9 more higher, though it can misrank them."]}, "run_times": {"this_property": ["The learned potential PET-OMat, relaxations of a supercell with an antisite pair (72 atoms, 18 defect positions): 86 s on 16 vCPUs (AMD EPYC).", "r²SCAN relaxation in a fixed cell, 7 runs (72 atoms, 2×2×2 k-mesh): from 13 s (5 steps) to 45 s (6 steps) on 16 vCPUs, summing to 3.5 min.", "r²SCAN single point, 14 runs (72 atoms): from 30 s to 51 s (both of those: 2×2×2 k-mesh, spin-polarised) on 16 vCPUs (Intel Xeon), summing to 9.0 min.", "r²SCAN single point, 2 runs (72 atoms): 19 s (2×2×2 k-mesh) and 28 s (16 k-points) on 4 vCPUs.", "Together these used 3.8 vCPU-hours.", "Its runs, timed or not, include those on the perfect crystal."]}}